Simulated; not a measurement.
{"series": "OH replaced by X (4.9 per nm², or 6/5 for each (1×1) cell of the unreconstructed face), on a rearranged form of hydroxylated α-Al₂O₃(1-102), with terminal OH and bridging OH", "what_changes": "the halogen X", "about": "These values are gathered from the members' own records, and the series may have further members that aren't given here. A pair of members is compared in the methods that have both. The methods disagree on it if two put it in opposite orders, each by more than any stated margin, and it's otherwise too close to tell if one is within that margin. Signs are counted likewise. A percentage is null where the mean size is within the margin. Agreement between methods doesn't show that they're right.", "quantities": [{"quantity": "the mean energy of OH(surface) + HX(g) → X(surface) + H₂O(g), in eV", "methods_and_checks": ["r²SCAN+rVV10, on the lowest structures that a search on learned potentials and DFT's relaxations found. A mean or a change counts from the starting surface. RPBE, rev-vdW-DF2 and HSE06 are single points on the r²SCAN+rVV10 structures and lattice, and of those only rev-vdW-DF2 has dispersion. The cell keeps the untreated lattice, so a modified layer can be strained. Energies have no zero-point, thermal or spin–orbit terms, and none is a barrier. These values haven't been checked against measurements. The starting surface is a rearranged form, which a search with nothing added found below the surface as it was first made."], "members": [{"member": "F", "note": "The added atoms lie on the surface, and break none of its back bonds. The starting surface had 2 H₂O more.", "r²SCAN+rVV10": -0.35, "RPBE": -0.49, "rev-vdW-DF2": -0.33, "HSE06": -0.39}, {"member": "Cl", "note": "The added atoms lie on the surface, and break none of its back bonds. The starting surface had 2 H₂O more.", "r²SCAN+rVV10": 0.05, "RPBE": 0.01, "rev-vdW-DF2": 0.05, "HSE06": 0.04}, {"member": "Br", "note": "The added atoms lie on the surface, and break none of its back bonds. The starting surface had 2 H₂O more.", "r²SCAN+rVV10": 0.04, "RPBE": 0.04, "rev-vdW-DF2": 0.05, "HSE06": 0.07}], "agreement": {"margin": 0.03, "all methods": {"on_each_member's_sign": {"agree": 2, "disagree": 0, "too_close_to_tell": 1}, "on_each_pair's_order": {"agree": 2, "disagree": 0, "too_close_to_tell": 1}}, "RPBE against r²SCAN+rVV10": {"on_each_member's_sign": {"agree": 2, "disagree": 0, "too_close_to_tell": 1}, "on_each_pair's_order": {"agree": 2, "disagree": 0, "too_close_to_tell": 1}, "mean_difference": -0.06, "mean_absolute_difference_as_percent_of_the_mean_size": 40.9, "mean_absolute_difference_in_changes_between_members_as_percent_of_their_mean_size": 35.0}, "rev-vdW-DF2 against r²SCAN+rVV10": {"on_each_member's_sign": {"agree": 3, "disagree": 0}, "on_each_pair's_order": {"agree": 2, "disagree": 0, "too_close_to_tell": 1}, "mean_difference": 0.01, "mean_absolute_difference_as_percent_of_the_mean_size": 6.8, "mean_absolute_difference_in_changes_between_members_as_percent_of_their_mean_size": 5.0}, "HSE06 against r²SCAN+rVV10": {"on_each_member's_sign": {"agree": 3, "disagree": 0}, "on_each_pair's_order": {"agree": 2, "disagree": 0, "too_close_to_tell": 1}, "mean_difference": -0.00667, "mean_absolute_difference_as_percent_of_the_mean_size": 18.2, "mean_absolute_difference_in_changes_between_members_as_percent_of_their_mean_size": 17.5}}}, {"quantity": "the rise of the vacuum level over the slab's inside, in eV", "methods_and_checks": ["r²SCAN+rVV10, on the lowest structures that a search on learned potentials and DFT's relaxations found. A mean or a change counts from the starting surface. RPBE, rev-vdW-DF2 and HSE06 are single points on the r²SCAN+rVV10 structures and lattice, and of those only rev-vdW-DF2 has dispersion. The cell keeps the untreated lattice, so a modified layer can be strained. Energies have no zero-point, thermal or spin–orbit terms, and none is a barrier. These values haven't been checked against measurements. The starting surface is a rearranged form, which a search with nothing added found below the surface as it was first made."], "members": [{"member": "F", "r²SCAN+rVV10": 1.86, "RPBE": 1.81, "rev-vdW-DF2": 1.81, "HSE06": 1.91}, {"member": "Cl", "r²SCAN+rVV10": 2.25, "RPBE": 2.2, "rev-vdW-DF2": 2.14, "HSE06": 2.29}, {"member": "Br", "r²SCAN+rVV10": 2.05, "RPBE": 1.98, "rev-vdW-DF2": 1.91, "HSE06": 2.08}], "agreement": {"margin": 0.03, "all methods": {"on_each_member's_sign": {"agree": 3, "disagree": 0}, "on_each_pair's_order": {"agree": 3, "disagree": 0}}, "RPBE against r²SCAN+rVV10": {"on_each_member's_sign": {"agree": 3, "disagree": 0}, "on_each_pair's_order": {"agree": 3, "disagree": 0}, "mean_difference": -0.0567, "mean_absolute_difference_as_percent_of_the_mean_size": 2.8, "mean_absolute_difference_in_changes_between_members_as_percent_of_their_mean_size": 5.1}, "rev-vdW-DF2 against r²SCAN+rVV10": {"on_each_member's_sign": {"agree": 3, "disagree": 0}, "on_each_pair's_order": {"agree": 3, "disagree": 0}, "mean_difference": -0.1, "mean_absolute_difference_as_percent_of_the_mean_size": 4.9, "mean_absolute_difference_in_changes_between_members_as_percent_of_their_mean_size": 23.1}, "HSE06 against r²SCAN+rVV10": {"on_each_member's_sign": {"agree": 3, "disagree": 0}, "on_each_pair's_order": {"agree": 3, "disagree": 0}, "mean_difference": 0.04, "mean_absolute_difference_as_percent_of_the_mean_size": 1.9, "mean_absolute_difference_in_changes_between_members_as_percent_of_their_mean_size": 5.1}}}, {"quantity": "the energy to take off AlX₃(g), in eV", "methods_and_checks": ["r²SCAN+rVV10. Each value is one local removal from the lowest structure that a search found, with ligands from within 5 Å. What stays behind was only relaxed, so a value is an upper bound, and can jump by several eV between members with the atom that was within reach and how well its hole heals. All the methods share those structures, so their agreement doesn't make such a jump a trend in etching. None has been checked against a measurement. RPBE, rev-vdW-DF2 and HSE06 are single points on the r²SCAN+rVV10 structures and lattice, and of those only rev-vdW-DF2 has dispersion. The cell keeps the untreated lattice, so a modified layer can be strained. Energies have no zero-point, thermal or spin–orbit terms, and none is a barrier."], "members": [{"member": "F", "note": "Bonds cut: 5 Al–O and 3 Al–F. It had none of its 3 ligands, and took 3 from other atoms.", "r²SCAN+rVV10": 6.12, "RPBE": 4.42, "rev-vdW-DF2": 5.57, "HSE06": 5.34}, {"member": "Cl", "note": "Bonds cut: 4 Al–O and 3 Al–Cl. It had 1 of its 3 ligands, and took 2 from other atoms.", "r²SCAN+rVV10": 3.85, "RPBE": 1.66, "rev-vdW-DF2": 3.47, "HSE06": 2.73}, {"member": "Br", "note": "Bonds cut: 5 Al–O and 3 Al–Br. It had 1 of its 3 ligands, and took 2 from other atoms.", "r²SCAN+rVV10": 4.97, "RPBE": 2.91, "rev-vdW-DF2": 4.66, "HSE06": 3.74}], "agreement": {"margin": 0.03, "all methods": {"on_each_member's_sign": {"agree": 3, "disagree": 0}, "on_each_pair's_order": {"agree": 3, "disagree": 0}}, "RPBE against r²SCAN+rVV10": {"on_each_member's_sign": {"agree": 3, "disagree": 0}, "on_each_pair's_order": {"agree": 3, "disagree": 0}, "mean_difference": -1.98, "mean_absolute_difference_as_percent_of_the_mean_size": 39.8, "mean_absolute_difference_in_changes_between_members_as_percent_of_their_mean_size": 21.6}, "rev-vdW-DF2 against r²SCAN+rVV10": {"on_each_member's_sign": {"agree": 3, "disagree": 0}, "on_each_pair's_order": {"agree": 3, "disagree": 0}, "mean_difference": -0.413, "mean_absolute_difference_as_percent_of_the_mean_size": 8.3, "mean_absolute_difference_in_changes_between_members_as_percent_of_their_mean_size": 10.6}, "HSE06 against r²SCAN+rVV10": {"on_each_member's_sign": {"agree": 3, "disagree": 0}, "on_each_pair's_order": {"agree": 3, "disagree": 0}, "mean_difference": -1.04, "mean_absolute_difference_as_percent_of_the_mean_size": 21.0, "mean_absolute_difference_in_changes_between_members_as_percent_of_their_mean_size": 19.8}}}]}